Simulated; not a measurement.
{"formula": "C20H18N4O15P2V4", "space_group": "P-1", "property": "refractive index and optical absorption", "method": {"name": "r²SCAN+rVV10 by independent particles, moved to HSE06's gap, without excitons, local fields, phonons or spin–orbit coupling", "program": "dft", "known_error": "We have no test on magnets, and in our tests on 54 other crystals with direct gaps over 1.2 eV, it missed the refractive index measured below the gap by 3% on average."}, "notes": ["The onsets share the error of HSE06's gap. In our tests on seven magnetic oxides of Ti or V, HSE06's gap was 0.9 to 2.2 eV wider than the measured one.", "Coordinates of k are in the reciprocal axes of the conventional cell.", "The remaining notes are on the crystal's structure and ground state.", "Without a U, the gap in r²SCAN+rVV10 of a compound with moments on an open d shell can be several times too narrow.", "r²SCAN+rVV10 can choose the wrong magnetic order, or give one to a crystal that really has none."], "caution": "Some of these results are doubtful; see the notes after them.", "values": {"refractive_index_at_long_wavelengths": 1.86, "electronic_permittivity": 3.45, "refractive_index_at_589_nm": 1.93, "refractive_index_at_589_nm_by_polarisation": {"at 38° from b": 1.8, "at 33° from c": 1.95, "at 48° from a": 2.04}, "birefringence_at_long_wavelengths": 0.257, "birefringence_at_589_nm": 0.233, "abbe_number": 9.1, "onset_of_direct_absorption_at_1_per_μm_eV": 2.78, "onset_above_band_gap_eV": 0.0, "onset_of_direct_absorption_at_10_per_μm_eV": 2.78, "direct_absorption_at_589_nm_per_μm": 0, "efficiency_of_an_ideal_solar_cell_0.5_μm_thick_by_direct_absorption_percent": 4.1}, "structure": {"cell": {"a": 8.232, "b": 9.093, "c": 9.532, "alpha": 96.78, "beta": 110.17, "gamma": 99.13}, "sites": [["N", "2i", 0.369, 0.0912, 0.7127], ["N", "2i", 0.4355, 0.6917, 0.3506], ["H", "2i", 0.0166, 0.7679, 0.4103], ["H", "2i", 0.0467, 0.5757, 0.7908], ["H", "2i", 0.0668, 0.7854, 0.6874], ["H", "2i", 0.1976, 0.9649, 0.3345], ["H", "2i", 0.2256, 0.4723, 0.5221], ["H", "2i", 0.2393, 0.4994, 0.2671], ["H", "2i", 0.3005, 0.9946, 0.8743], ["H", "2i", 0.3543, 0.1331, 0.2832], ["H", "2i", 0.4398, 0.658, 0.7507], ["V", "2i", 0.0278, 0.8128, 0.0206], ["V", "2i", 0.4463, 0.7249, 0.1215], ["C", "2i", 0.1144, 0.8591, 0.4952], ["C", "2i", 0.1424, 0.8677, 0.6481], ["C", "2i", 0.2148, 0.9689, 0.4525], ["C", "2i", 0.2711, 0.9846, 0.7534], ["C", "2i", 0.3192, 0.5638, 0.511], ["C", "2i", 0.324, 0.5794, 0.3695], ["C", "2i", 0.3408, 0.0847, 0.5633], ["C", "2i", 0.4378, 0.6672, 0.6379], ["C", "2i", 0.4458, 0.2158, 0.3811], ["C", "2i", 0.4519, 0.2058, 0.5275], ["P", "2i", 0.2204, 0.4251, 0.8775], ["O", "1a", 0, 0, 0], ["O", "2i", 0.0324, 0.2924, 0.1455], ["O", "2i", 0.0983, 0.4968, 0.7498], ["O", "2i", 0.1045, 0.2708, 0.8789], ["O", "2i", 0.2406, 0.8184, 0.1175], ["O", "2i", 0.2757, 0.5272, 0.0309], ["O", "2i", 0.3642, 0.3919, 0.8228], ["O", "2i", 0.4808, 0.7917, 0.9846]], "relaxed_in": "r²SCAN+rVV10", "starting_structure": "a measured one from the Crystallography Open Database"}, "ground_state": {"method": "r²SCAN+rVV10", "program": "dft", "energy_above_hull_meV_per_atom": 179, "magnetic_order": "antiferromagnetic"}, "notes_on_the_results": {"notes": ["Every transition is moved up by 1.69 eV, which makes the least direct gap 2.78 eV, as in HSE06. That is also its band gap, to within 0.02 eV.", "The transition across r²SCAN+rVV10's least direct gap, at the zone-boundary point k = (0, 0.5, 0), is weak: its Kane energy 2|p|²/m is 0.06 eV, as a mean over polarisations. The first transition at that point whose mean Kane energy is 1 eV or more lies 2.87 eV higher. But absorption is strong just above that gap, so the transition across the least direct gap doesn't describe the edge.", "Some polarisation reaches 1 per μm at 2.78 eV, and each has done so by 3.40 eV. But they don't all reach it at once until 3.66 eV.", "Up to 10 eV, the mean ε₂, smoothed by 0.1 eV, has 5 peaks, of which the lowest in energy and the most prominent are 0.55 at 3.1 eV, 2.8 at 5.7 eV, 3.6 at 7.5 eV and 2.4 at 8.8 eV.", "Sunlight (AM1.5G) offers 3.3 mA/cm² above the band gap of 2.77 eV, of which a film 500 nm thick on a mirror, with no reflection at its front, absorbs 1.8. With only the radiative loss of a perfect absorber with that gap, a film's efficiency would be 4.1%. That is as uncertain as the absorption near the edge.", "The shift exceeds the gap that it corrects, so the strength of the absorption near the edge is uncertain. Where that absorption is strong, the index is uncertain too, even at long wavelengths. In a magnet one shift for all transitions is crude, and those within an ion's own shell, which colour many such crystals, are missing. Local fields would lower the index and the absorption most for light polarised perpendicular to its layers. In our tests on four layered semiconductors, that index less the one within the layers was 0.2 to 0.6 too high, so a large birefringence may be half the real one, and a small one many times too small or of the wrong sign."]}, "run_times": {"this_property": ["HSE06 single point with band energies (63 atoms, 12 k-points, bands at 7 k-points, spin-polarised): 1.8 min on 32 vCPUs (AMD EPYC).", "r²SCAN+rVV10 single point with independent-particle optics (63 atoms, 72 k-points, 36-point k-mesh for the optics, 310 bands, k·p interpolation between the k-points, spin-polarised): 5.6 min on 16 vCPUs (AMD EPYC).", "r²SCAN+rVV10 single point with independent-particle optics (63 atoms, 72 k-points, 1 k-point for the optics, 96 empty bands, spin-polarised): 8.6 min on 16 vCPUs (AMD EPYC).", "Together these used 4.7 vCPU-hours."]}}